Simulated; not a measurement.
{"formula": "Ba2Pd3Sn4Ge", "space_group": "P-4m2", "property": "electric field gradients and quadrupole couplings", "method": {"name": "r²SCAN", "program": "our DFT code", "known_error": "In our tests on 74 crystals, 83 quadrupole couplings of various elements lay typically 10% from the measured ones, and within 25% four times in five, though small ones can be far off."}, "notes": ["The gradients are for atoms at rest. Vzz is the tensor's principal value of largest size. A coupling is the size of eQVzz/h, for the isotope's tabulated quadrupole moment Q (Stone, IAEA, INDC(NDS)-0833, 2021). A site's number counts its element's sites in the structure's order.", "Spin–orbit coupling is left out, which can move the gradients at and beside Sn. In our tests it moved some heavy elements' by next to nothing, and Bi's in Bi₂Se₃ by over half."], "caution": "Some of these results are doubtful; see the notes after them.", "structure": {"cell": {"a": 4.769, "c": 10.984}, "sites": [["Ba", "2g", 0, 0.5, 0.2467], ["Pd", "1a", 0, 0, 0], ["Pd", "2g", 0, 0.5, 0.6226], ["Sn", "1c", 0.5, 0.5, 0.5], ["Sn", "1d", 0, 0, 0.5], ["Sn", "2g", 0, 0.5, 0.8683], ["Ge", "1b", 0.5, 0.5, 0]], "relaxed_in": "r²SCAN", "starting_structure": "a calculated one from the Alexandria database"}, "values": {"sites": {"Ba": {"Vzz_1e21_V_per_m2": -4.44, "asymmetry": 0.5, "Vzz_axis": "at right angles to c", "isotope": "137Ba", "quadrupole_coupling_size_MHz": 25.3, "highest_NQR_line_MHz": 13.2}, "Pd1": {"Vzz_1e21_V_per_m2": -3.09, "asymmetry": 0.0, "isotope": "105Pd", "quadrupole_coupling_size_MHz": 49.3, "highest_NQR_line_MHz": 14.8}, "Pd2": {"Vzz_1e21_V_per_m2": -0.85, "asymmetry": 0.3, "isotope": "105Pd", "quadrupole_coupling_size_MHz": 13.5, "highest_NQR_line_MHz": 3.99}, "Sn1": {"Vzz_1e21_V_per_m2": -15.2, "asymmetry": 0.0}, "Sn2": {"Vzz_1e21_V_per_m2": -12.3, "asymmetry": 0.0}, "Sn3": {"Vzz_1e21_V_per_m2": 12.5, "asymmetry": 0.39}, "Ge": {"Vzz_1e21_V_per_m2": -11.6, "asymmetry": 0.0, "isotope": "73Ge", "quadrupole_coupling_size_MHz": 54.8, "highest_NQR_line_MHz": 9.13}}}, "ground_state": {"method": "r²SCAN", "program": "our DFT code", "energy_above_hull_meV_per_atom": 43, "magnetic_order": "none"}, "notes_on_the_results": {"notes": ["The gradient at Pd1 and Pd2 is what is left of large parts that cancel. In our repeats of gradients over 0.3 × 10²¹ V/m² that passed our other checks, our DFT code's and VASP's sizes differed by over a quarter at 3 of 36 sites of Pd and 12 of 55 of Pt.", "At Pd1, Pd2, Sn1, Sn2, Sn3 and Ge, a coarser mesh of k-points may change the gradient by up to a quarter, or by 0.04 × 10²¹ V/m² where it is small."]}, "run_times": {"this_property": ["Our DFT code, r²SCAN single point with electric field gradients, 2 runs (10 atoms): 19 s (768 k-points) and 32 s (1,620 k-points) on 16 vCPUs (AMD EPYC)."]}}